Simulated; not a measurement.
{"formula": "LaAl3", "space_group": "P6_3/mmc", "property": "surface energy and work function", "of": {"face": "(1 0 -1 1)", "termination": "2 Al, with La at 1.09 Å beneath it as cut"}, "method": {"name": "r²SCAN on a slab", "program": "dft", "known_error": "In our r²SCAN tests, work functions were 0.2 eV too low on average and up to 0.7 (37 faces of 16 crystals), and five elements' mean surface energies within 21% of measurement; compounds' are untested."}, "notes": ["The surface stress is rough: in our test on one face of a metal, it went from 0.8 to 1.9 N/m with the mesh and the thickness.", "The cut breaks 20.1 La–Al (3.24 to 3.38 Å) and 12.0 Al–Al (2.78 Å) bonds per nm², for the two new faces together.", "The slab is bare and stoichiometric. A learned potential (PET-OMat) chose its cut and starting positions, from which r²SCAN relaxed it. A reconstruction may have been missed, and no other thickness was tried."], "caution": "The crystal's structure or ground state is in some doubt; see the notes after the results.", "structure": {"cell": {"a": 6.732, "c": 4.57}, "sites": [["La", "2c", "1/3", "2/3", 0.25], ["Al", "6h", 0.8638, 0.7276, 0.25]], "relaxed_in": "r²SCAN", "starting_structure": "a calculated one from the Materials Project", "slab": {"atoms": 24, "thickness_A": 10.8, "surface_cell": {"a": 6.73, "b": 8.14, "gamma": 65.6}}}, "values": {"surface_energy_J_per_m2": 1.23, "work_function_eV": 3.86, "tensile_surface_stress_averaged_over_directions_N_per_m": 0.3, "outer_atoms_move_out_from_slab_middle_A": {"Al": -0.2}}, "ground_state": {"method": "r²SCAN", "program": "dft", "energy_above_hull_meV_per_atom": 0, "magnetic_order": "none"}, "notes_on_the_results": {"notes": ["The remaining notes are on the crystal's structure and ground state.", "Learned potentials relaxed some other structures of this formula and put them higher, and DFT didn't calculate them, so one may still be lower."]}, "run_times": {"this_property": ["The learned potential PET-OMat, first guess at the structure, which DFT may not use (8 atoms): 8 s on 4 vCPUs (Intel Xeon).", "The learned potential PET-OMat, screening and relaxations of candidate slabs, 3 runs (at most 112 atoms): from 19 s (1 face) to 2.5 min (11 faces) on 16 vCPUs, summing to 3.2 min.", "r²SCAN relaxation in a fixed cell, 3 runs (24 atoms, cell with vacuum): from 12 s (36 k-points, 4 steps) to 26 s (36 k-points, 5 steps) on 16 vCPUs (AMD EPYC), summing to 64 s.", "r²SCAN single point, 3 runs (24 atoms, cell with vacuum): from 11 s to 34 s (both of those: 81 k-points) on 16 vCPUs (AMD EPYC), summing to 68 s.", "r²SCAN single point, 3 runs (8 atoms): from 14 s (1,215 k-points) to 58 s (1,296 k-points) on 4 vCPUs (AMD EPYC), summing to 1.8 min.", "Together these used 95 vCPU-minutes.", "These runs were for 3 cuts of its faces together."]}}